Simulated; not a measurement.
{"guest": "Si", "face": "Ru(10-10)", "about": "Si on the face and between the atoms under it. That bears on whether it gathers at the face of a growing film of Ru, or is buried in it.", "coverage": "1 Si atom in the cell, or 1.4 on each nm²", "method": "Plane-wave PAW DFT in VASP 6.6.1, with its usual datasets at 450 eV. rev-vdW-DF2 made the structures, from the proposals of the learned potential PET-MAD. RPBE, BEEF-vdW and r²SCAN+rVV10 are single points on those, with all lengths scaled to each one's own lattice. The face is an ideal one, in a small cell with no other defect, and energies are electronic unless they say otherwise. The slab is Ru60, 10.0 Å thick with its lowest 18 atoms held, in a cell of 0.69 nm² by 23.7 Å. Its k-mesh is 3×3 for structures and 4×4 shifted for energies, which are extrapolated from a Gaussian smearing of 0.2 eV, and have a dipole correction. The slab's runs have no spin, and each state was tested for a magnet from one start in rev-vdW-DF2. Against rev-vdW-DF2's, lengths are +0.9% in RPBE, +0.8% in BEEF-vdW, -0.3% in r²SCAN+rVV10. A depth is measured from the surface that a ball of radius 4 Å traces as it rolls over the film's nuclei. An atom is on the face where that is negative, shallow down to 2.15 Å, and deep from there to 4.3 Å.", "search": "PET-MAD relaxed 85 starts of the atom, on the face and under it, and found 4 minima that leave the other atoms on their sites. DFT relaxed the lowest few of each zone, and also started in up to three shallow holes where PET-MAD has no minimum. A zone's state is the lowest that ended there. Any structure in which whole planes of the film had slid was set aside, even if lower, since these values are for the unfaulted film.", "known_errors": ["Our check against measurements, mostly quoted ones, had only lone atoms in pure metals, with no halogen and only two on a lattice site. It added the interstitials' zero-point energies. For the deepest H's energy against the enthalpy of solution in the bulk, in 14 cases (H), rev-vdW-DF2 was off by a mean 0.11 eV (24% of their mean size), and by 21% in the changes between them, which met our mark. The first figure is 42% in RPBE, 52% in BEEF-vdW and 23% in r²SCAN+rVV10. For the face's state against the deepest, beside the enthalpy of segregation, in 15 cases (C, S, Si and H), rev-vdW-DF2 was off by a mean 0.29 eV (23% of their mean size), and by 56% in the changes between them, which missed our mark. The first figure is 25% in RPBE, 25% in BEEF-vdW and 30% in r²SCAN+rVV10. Those on a lattice site were off by 0.70 eV (50%) and 0.75 eV (79%), against measurements that we had marked beforehand as weak.", "In random samples, the differences between a case's states and tops moved by a mean 0.01 eV (1% of their mean size) and at most 0.10 eV, in 174 cases, with two more k-points each way in rev-vdW-DF2. Lone atoms' formation energies then moved by a mean 0.01 eV (1% of their mean size) and at most 0.14 eV, in 171 cases. The Bader charges' grid wasn't tested.", "Our DFT code, a second code with its own datasets, differed on the energies between states and tops by a mean 0.02 eV (1% of their mean size) and at most 0.14 eV, in 122 cases, and in r²SCAN+rVV10 by a mean 0.02 eV (1% of their mean size) and at most 0.15 eV, in 122 cases. It didn't repeat the formation energies.", "On lattice sites, a larger slab moved those differences in rev-vdW-DF2 by a mean 0.11 eV (13% of their mean size) and at most 0.53 eV, in 18 cases, and the formation energies by a mean 0.09 eV (5% of their mean size) and at most 0.59 eV, in 20 cases.", "Between the atoms, a larger slab moved those differences in rev-vdW-DF2 by a mean 0.08 eV (4% of their mean size) and at most 0.37 eV, in 9 cases, and the formation energies by a mean 0.05 eV (4% of their mean size) and at most 0.20 eV, in 9 cases.", "With three times the starts, on the same potential, 1 of 119 states and 1 of 15 tops were new or over 0.05 eV lower."], "states": {"on the face": {"formation_energy_eV": {"from": "solid Si", "rev-vdW-DF2": -1.52, "RPBE": -1.4, "BEEF-vdW": -1.37, "r²SCAN+rVV10": -1.6, "range": "0.23 eV, 16% of their mean size", "signs": "agree"}, "in_rev-vdW-DF2": {"depth_Å": -1.87, "height_over_the_clean_face's_outermost_atoms_Å": 1.31, "nearest_neighbours_Å": {"Ru": [2.45, 2.45, 2.47, 2.47]}, "bader_charge_e": 0.36, "largest_move_of_a_film_atom_Å": 0.05, "strain_energy_of_the_film_without_its_guests_on_the_structures_mesh_eV": 0.07, "wavenumbers_cm-1": "145 230 309", "it_and_its_neighbours_Å": "Si 0.00 0.00 1.31; Ru 1.40 0.00 -0.70; Ru -1.40 0.00 -0.70; Ru 0.00 2.12 0.05; Ru 0.00 -2.12 0.05"}}, "shallow": "No minimum was found that leaves the other atoms on their sites. DFT's starts there ended 3 with one of the film's atoms moved by over 1.5 Å. The lowest structure at that depth, with one of the film's atoms moved by over 1.5 Å, lies +0.89 eV from the state on the face, in rev-vdW-DF2 on the structures' mesh.", "deep": "No minimum was found that leaves the other atoms on their sites. DFT's starts there ended 2 with one of the film's atoms moved by over 1.5 Å. The lowest structure at that depth, with one of the film's atoms moved by over 1.5 Å, lies +2.17 eV from the state on the face, in rev-vdW-DF2 on the structures' mesh."}, "run_times": ["rev-vdW-DF2 single points on a crystal at several volumes in VASP, 2 runs (2 atoms): 370 to 395 s each on 16 vCPUs (AMD EPYC).", "RPBE single points on a crystal at several volumes in VASP, 2 runs (2 atoms): 23 to 45 s each on 16 vCPUs (AMD EPYC).", "BEEF-vdW single points on a crystal at several volumes in VASP, 2 runs (2 atoms): 384 to 395 s each on 16 vCPUs (AMD EPYC).", "r²SCAN+rVV10 single points on a crystal at several volumes in VASP, 2 runs (2 atoms): 132 to 367 s each on 16 vCPUs (AMD EPYC).", "a search with the learned potential PET-MAD, 3 runs (60 to 61 atoms): 43 to 334 s each on 16 vCPUs (AMD EPYC, Intel Xeon).", "rev-vdW-DF2 relaxation of a slab in VASP, with the learned potential PET-MAD choosing the steps, 9 runs (60 to 61 atoms): 977 to 7,279 s each on 16 vCPUs (AMD EPYC, Intel Xeon).", "rev-vdW-DF2 single point on a slab in VASP, with Bader's charges by critic2, 2 runs (60 to 61 atoms): 1,259 to 1,452 s each on 16 vCPUs (AMD EPYC).", "RPBE, BEEF-vdW and r²SCAN+rVV10 single points on a slab in VASP, 2 runs (60 to 61 atoms): 2,669 to 4,451 s each on 16 vCPUs (AMD EPYC).", "rev-vdW-DF2 test for spin in VASP (60 atoms): 1,815 s on 16 vCPUs (AMD EPYC).", "rev-vdW-DF2 test for spin, force constants of a guest, and single point without it in VASP (61 atoms): 4,006 s on 16 vCPUs (Intel Xeon)."]}